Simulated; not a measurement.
{"material": "amorphous Sb₃₁Ge₇Se₆₂", "nominal_atomic_percent": {"Ge": 7.0, "Sb": 31.0, "Se": 62.0}, "how_its_cells_were_made": "A learned potential (a NEP) cooled 6 melts of about 100 atoms (starting temperature 1200 K) at 0.7 K/ps, under 0.3 GPa, and another, PET-MAD, annealed them. VASP, in r²SCAN+rVV10 without spin, then relaxed each glass's atoms and volume at 0 K. The melts were cooled under a load, which was chosen to bring six trial glasses near their measured densities. So fast a quench leaves more disorder than a real glass has, and the composition may really crystallise or unmix.", "cell": "Number 6 of 6. One cell's values scatter about the glass's.", "atoms_in_the_cell": {"Ge": 7, "Sb": 32, "Se": 64}, "structure": {"method": "A learned potential's quench, last relaxed in r²SCAN+rVV10 by our DFT code.", "cubic_cell_side_angstrom": 14.582, "positions_angstrom": {"Ge": [[5.67, 8.39, 4.24], [13.67, 8.53, 2.75], [4.49, 10.79, 1.53], [0.14, 13.96, 5.21], [2.7, 13.83, 2.62], [12.21, 12.61, 13.95], [7.37, 8.04, 13.63]], "Sb": [[8.05, 4.28, 1.57], [13.38, 1.71, 7.53], [1.28, 2.99, 4.19], [8.71, 11.71, 6.86], [0.85, 7.28, 10.17], [6.49, 6.9, 10.06], [5.92, 5.03, 6.56], [10.29, 1.66, 3.72], [13.68, 4.31, 12.71], [2.1, 6.38, 3.23], [0.94, 10.52, 0.25], [5.42, 1.16, 1.62], [5.03, 0.47, 9.27], [8.77, 10.06, 11.23], [5.2, 4.61, 13.42], [8.39, 14.28, 13.91], [8.24, 1.25, 7.02], [3.06, 13.07, 6.58], [10.74, 7.11, 0.21], [12.41, 12.48, 8.27], [10.4, 1.98, 10.06], [12.91, 8.29, 7.23], [0.32, 11.83, 11.18], [11.0, 10.87, 2.07], [2.87, 3.77, 10.23], [12.16, 5.28, 9.47], [6.23, 12.26, 4.23], [3.82, 9.65, 9.46], [9.43, 8.08, 6.88], [12.36, 4.54, 3.11], [5.28, 13.91, 12.06], [2.15, 2.79, 13.99]], "Se": [[3.13, 13.2, 9.17], [11.36, 7.86, 2.69], [12.41, 2.05, 2.33], [9.01, 7.49, 11.98], [12.46, 11.15, 10.64], [4.46, 10.48, 6.99], [11.78, 10.28, 14.19], [0.85, 4.48, 1.98], [8.58, 13.27, 4.66], [8.5, 1.65, 1.72], [11.1, 13.52, 12.05], [13.41, 10.87, 3.09], [12.48, 14.48, 5.78], [7.79, 2.09, 9.43], [10.4, 4.31, 11.22], [8.34, 7.64, 1.17], [11.25, 13.46, 1.33], [7.13, 9.5, 9.28], [2.63, 1.59, 11.62], [7.91, 5.66, 8.17], [5.2, 3.7, 1.9], [10.76, 4.58, 0.58], [5.41, 4.18, 10.81], [10.03, 4.15, 4.31], [4.92, 8.47, 1.97], [7.43, 9.9, 4.48], [7.67, 13.18, 11.51], [2.78, 4.84, 5.27], [14.51, 13.11, 13.57], [0.8, 11.84, 6.09], [14.29, 2.07, 14.01], [4.12, 7.17, 8.84], [7.11, 10.35, 13.23], [7.76, 4.35, 13.54], [5.17, 7.24, 13.23], [6.92, 2.91, 5.46], [10.71, 10.37, 5.93], [13.72, 3.85, 5.4], [0.74, 9.6, 12.42], [0.14, 7.52, 4.59], [1.63, 5.15, 12.84], [2.87, 11.47, 3.14], [3.88, 2.45, 8.1], [4.17, 0.52, 3.95], [0.38, 14.31, 2.86], [3.21, 14.5, 0.42], [6.79, 6.3, 4.41], [10.43, 1.01, 13.11], [10.95, 2.83, 7.62], [13.93, 3.41, 10.26], [13.37, 14.51, 9.52], [1.54, 0.82, 6.48], [3.69, 8.79, 5.56], [6.26, 14.01, 7.28], [9.93, 13.26, 8.57], [0.01, 6.32, 7.91], [6.34, 1.33, 13.25], [1.19, 9.68, 8.96], [6.39, 12.22, 1.63], [0.38, 7.89, 0.89], [13.08, 7.04, 11.31], [10.9, 8.23, 9.04], [11.4, 6.59, 6.0], [3.47, 10.61, 14.01]]}}, "density": {"method": "The volume that VASP's r²SCAN+rVV10 gave after the learned potential's quench.", "known_error": "It was about 4% under the measured density in 32 chalcogenide glasses and films.", "g_per_cm3": 5.07}, "thermal_conductivity": {"method": "Calculated by the harmonic theory of Allen and Feldman, in r²SCAN+rVV10 without spin, by our plane-wave PAW DFT code. That relaxed the cell's atoms again at its volume, to 0.003 eV/Å, and found its force constants by perturbation theory, at 300 eV and Γ. They were interpolated to 4×4×4 wavevectors, with the long-ranged forces of the Born charges. A mode's diffusivity sums its couplings to the others by the heat flux, and we gave that sum's delta function a Gaussian's standard deviation of 0.34 meV, which is four spacings of the lower half of the modes. The modes have Bose–Einstein statistics, and the structure is frozen at every temperature. Anharmonicity, the long free paths of sound waves, any electrons' heat and a film's interfaces are left out.", "known_error": "It usually reads low, and it failed its check on changes. For about 35 chalcogenide glasses and films at room temperature, it gave a median of about 0.75 of the measured value, and 0.6 to 1.15 for eight in ten. Most bulk selenides read about 0.7, as did Ge₂Sb₂Te₅, the best-measured film, while one laboratory's films and two Te-rich glasses mostly read high. It followed the changes among bulk Ge–Ga–Se glasses, but among like tellurides it did worse than assuming none. Other temperatures are unchecked, and many such glasses soften or crystallise below 600 K.", "at_300_k_w_per_m_k": 0.167, "along_x_y_and_z_at_300_k_w_per_m_k": [0.173, 0.174, 0.155], "by_temperature_w_per_m_k": {"100 K": 0.149, "150 K": 0.16, "200 K": 0.164, "250 K": 0.166, "300 K": 0.167, "400 K": 0.169, "500 K": 0.169, "600 K": 0.17}}, "dielectric_response": {"method": "Perturbation theory in r²SCAN+rVV10 by our DFT code, on one shifted k-point, with the ions' part from the harmonic modes at Γ. One soft mode can dominate that part in a cell.", "known_error": "These weren't checked against measurements, and defect levels in a quenched cell's gap can inflate them. In 99 chalcogenide cells the electronic constant was a median 6% above that of a method in VASP, and the static one 9%. In this cell, the program warned that the k-points may be too few for this response.", "electronic_dielectric_constant": 9.8, "static_dielectric_constant": 28.0, "mean_born_charges_e": {"Ge": 2.53, "Sb": 3.23, "Se": -1.89}}, "run_times": ["r²SCAN+rVV10 relaxation, perturbation theory with a field and Allen–Feldman sums in our DFT code (103 atoms): 1,132 s on 16 vCPUs (AMD EPYC)."]}